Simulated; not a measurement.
{"formula": "Y8CP3Se3", "space_group": "R-3m", "property": "Bader charges", "method": {"name": "r²SCAN, with Bader's analysis of the density", "program": "our DFT code", "known_error": "In our tests on over 100 crystals, our DFT code's and VASP's mean charges of an element differed by 0.01 e in the median, and by about 0.3 e at most, in perchlorates, where our DFT code's match a calculation with all the electrons."}, "notes": ["Sites are numbered by element in the order of the structure's list, and are given only where an element's atoms differ by 0.05 e or more.", "A Bader charge is not an oxidation state: in a salt it's usually smaller, and in an alloy it also counts how the atoms share the space.", "Our own script averages the atoms' charges, and gives any maximum of the density on a bond between two like atoms of a non-metal or metalloid to those atoms.", "Electrons between the atoms, as in an electride, count as an atom's unless the density has a maximum there."], "structure": {"cell": {"a": 7.934, "c": 19.87}, "sites": [["Y", "6c", 0, 0, 0.2571], ["Y", "18h", 0.155, 0.845, 0.0723], ["C", "3a", 0, 0, 0], ["P", "9e", 0.5, 0, 0], ["Se", "9d", 0.5, 0, 0.5]], "relaxed_in": "r²SCAN", "starting_structure": "a calculated one from the Alexandria database"}, "values": {"mean_charges_e": {"Y": 1.68, "C": -2.36, "P": -2.11, "Se": -1.58}, "charges_of_unlike_sites_e": {"Y1": 1.79, "Y2": 1.64}, "mean_basin_volumes_Å3": {"Y": 18.1, "C": 22.5, "P": 31.7, "Se": 32.8}}, "ground_state": {"method": "r²SCAN", "program": "our DFT code", "energy_above_hull_meV_per_atom": 42, "magnetic_order": "none"}, "run_times": {"this_property": ["Our DFT code, r²SCAN single point with Bader charges (15 atoms, 320 k-points): 12 s on 16 vCPUs (AMD EPYC)."]}}